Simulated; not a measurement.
{"material": "amorphous SiO₂/largely crystalline HfO₂ with an oxide layer of 50% Ag and 50% Sr, at 10.9×10¹⁴ cations/cm²", "family": "thinner and thicker dipole layers between amorphous silica and largely crystalline hafnia", "design": {"dopant": "Ag", "codopant": "Sr", "share": 50, "cations": 12}, "added_cations_1e14_per_cm2": {"Ag": 5.44, "Sr": 5.44}, "method": "Learned potentials made this structure. NEP89 quenched the two films, and PET-MAD relaxed them, and then, with every mass set to 25 u, melted the middle of the stack at 5000 K, held it at 3200 K for 4.5 ps, cooled it to 1400 K in 9 ps and then to 100 K, and relaxed it. r²SCAN at 500 eV (PAW, Γ point, dipole correction) then relaxed it for up to 12 steps, towards 0.12 eV/Å. Atoms tagged 0 stayed where the potentials put them, and those tagged 2 moved as one body. The undoped stacks' and crystalline oxides' values were calculated beforehand in the DFT code, with the same PAW files. A threshold shift is the vacuum step of a blank, which is the same stack with a layer of HfO₂, less this stack's. The blank's layer has as many cations as this one. What HSE06 adds to the blank is taken from a blank with eight. No cell was tested for whether bonds still join the silica to the hafnia.", "check_against_measurements": "At this dose the method failed its check. With La, Al and Y, mean shifts from the blank were 0.37 V off, where predicting no shift gives 0.29, though the three came out in the measured order. From the stack with no layer, which wasn't the check's zero, they were 0.20 V off. The measured values were interpolated or scaled from other doses, and the other elements and quantities are unchecked at this one. No measured shift was compared for Ag. Measured with Sr alone, in other stacks: the most negative of five caps of unknown dose (Kirsch et al., Applied Physics Letters, 2008), whose shifts were 0.25 to 0.6 V in size (Sivasubramani et al., VLSI Symposium 2007).", "limits": "There is no silicon channel, gate metal or fixed charge, and the layer was put at the interface by hand. The potentials have no explicit long-range electrostatics. PET-MAD's energies favour large dipoles more than r²SCAN's do, so it probably exaggerates differences between layers. The slab's free faces can set its gap. The melt's height is fixed by an assumed volume for each oxide, which the added thickness mostly repeats.", "note": "This is one small glass. Its step scatters from glass to glass by 0.6 to 1.2 V, depending on the layer, so only the mean of many is a prediction. A state's shares are as the DFT code divides it among the atoms, and another division would give other shares.", "zero_of_the_shifts": "The blank only adds HfO₂ to HfO₂, which should shift nothing, yet its vacuum step lies 0.41 ± 0.05 V from that of the stack with no layer, for an unknown cause. So the zero of these shifts is unsure by about that much, and those from the blank were mostly more negative than the measured ones.", "threshold_shift_of_all_cells_V": {"mean": -1.502, "standard_error": 0.084, "cells": 121, "mean_from_the_stack_with_no_layer": -1.075}, "r2SCAN": {"vacuum_step_hafnia_less_silica_eV": -1.087, "slab_gap_eV": 2.524, "highest_filled_state_shares": {"O": 0.43, "Si": 0.03, "Hf": 0.0, "Ag": 0.54, "Sr": 0.01}, "lowest_empty_state_shares": {"O": 0.42, "Si": 0.05, "Hf": 0.02, "Ag": 0.48, "Sr": 0.03}, "threshold_shift_V": -1.459, "largest_force_left_eV_per_angstrom": 0.099, "dopants": {"Ag": {"effective_coordination_number": 2.99, "oxygen_bond_angstrom": 2.281, "share_of_its_oxygens_on_Si": 0.67, "share_of_its_oxygens_on_Hf": 0.44}, "Sr": {"effective_coordination_number": 4.92, "oxygen_bond_angstrom": 2.485, "share_of_its_oxygens_on_Si": 0.56, "share_of_its_oxygens_on_Hf": 0.56}}, "Si_O_Si_bridges": 41, "oxygens_on_one_Si": 14, "O_O_bonds": 0}, "structure_from_the_learned_potentials": {"cell_angstrom": [10.5, 10.5, 30.0], "elements": "O O Si O O O O Si Si O O Si O O O Si O O Si Si Si O O Si O O O Si O O Si Si O O O O O Si Si O O O Si Si O O Si O O Si O O O O O O O O O Si O Si Si O O O O Si Si O O Si Hf O O O Hf Hf O O O Hf O Hf O Hf Hf O O Hf Hf O O O O Hf O O O O Hf Hf O Hf Hf O O O O O O O O O Hf Hf Hf Hf O O O O O Hf O O Hf O O O O Hf O O O Hf Hf O O O Hf O O O O O O O Ag O O Ag Sr Ag O Sr Sr Sr Ag O Sr O Ag Sr Ag", "tags": "100010111010110001101101111100110011101101010001000101011110010100001000112212121111212222222122211212122112112211121222122111111112122211221221111111111111111111111", "positions_angstrom": [[3.465, 10.077, 15.651], [0.514, 7.755, 8.045], [7.578, 5.099, 6.083], [5.448, 2.96, 7.438], [4.023, 0.783, 13.434], [6.96, 9.418, 5.866], [9.488, 8.254, 11.232], [10.144, 0.373, 14.139], [2.562, 0.618, 9.459], [1.35, 4.02, 5.499], [0.77, 9.967, 14.918], [0.034, 3.964, 6.483], [1.282, 1.565, 9.572], [5.942, 10.122, 14.808], [3.249, 5.728, 5.729], [6.077, 6.374, 8.337], [7.47, 6.648, 5.51], [9.659, 6.197, 9.621], [3.805, 1.452, 11.972], [3.808, 7.034, 6.493], [6.06, 2.906, 10.576], [7.335, 2.244, 9.799], [5.039, 7.69, 5.665], [8.706, 9.534, 11.791], [10.303, 5.949, 12.258], [7.989, 10.33, 10.581], [5.34, 1.76, 11.462], [6.378, 5.712, 11.412], [6.71, 7.757, 7.77], [0.316, 5.029, 7.675], [7.874, 0.791, 9.278], [4.393, 9.928, 14.228], [4.504, 6.445, 7.867], [2.979, 3.756, 7.57], [0.273, 1.85, 14.076], [3.129, 0.293, 10.99], [3.012, 2.834, 12.158], [4.164, 3.02, 8.394], [9.374, 6.613, 11.156], [2.295, 5.946, 13.736], [4.05, 3.232, 5.246], [1.819, 5.996, 9.651], [5.555, 2.891, 5.831], [1.849, 10.122, 16.131], [9.461, 0.794, 8.677], [3.743, 1.508, 8.803], [9.966, 0.881, 7.148], [7.601, 9.175, 12.924], [0.534, 10.145, 6.835], [2.902, 4.169, 5.979], [2.411, 9.718, 8.575], [6.087, 6.267, 9.916], [6.595, 4.036, 5.319], [6.662, 4.091, 11.487], [0.008, 2.388, 6.871], [9.861, 10.426, 12.572], [5.146, 6.022, 12.356], [0.326, 7.251, 15.246], [4.061, 8.548, 13.586], [0.559, 6.25, 8.686], [9.084, 4.483, 5.918], [7.432, 9.451, 14.54], [1.488, 8.949, 7.489], [4.856, 3.654, 9.724], [8.576, 0.774, 6.338], [6.12, 1.372, 5.656], [6.996, 5.216, 7.619], [7.029, 0.372, 6.592], [1.443, 6.078, 15.134], [2.605, 8.134, 6.603], [6.599, 0.377, 8.217], [6.583, 7.89, 6.146], [1.707, 1.97, 19.225], [5.488, 8.919, 20.878], [6.526, 5.523, 24.745], [1.608, 0.275, 22.939], [4.212, 3.851, 20.64], [2.718, 9.022, 23.221], [2.9, 3.13, 15.551], [9.384, 3.773, 22.741], [8.243, 5.528, 21.156], [0.968, 2.878, 15.878], [8.245, 1.929, 21.087], [9.469, 3.913, 20.624], [4.084, 2.025, 24.71], [1.867, 9.148, 19.36], [0.132, 0.271, 24.327], [4.138, 0.275, 22.745], [9.333, 2.024, 24.701], [2.721, 2.024, 23.23], [7.968, 5.522, 23.218], [9.331, 5.527, 24.697], [6.528, 9.018, 24.746], [2.919, 1.95, 21.088], [1.275, 2.023, 24.754], [5.383, 0.269, 24.33], [4.135, 3.772, 22.746], [8.529, 7.71, 18.884], [8.3, 0.217, 19.109], [6.854, 3.77, 22.939], [4.427, 7.104, 20.506], [5.382, 7.27, 24.324], [3.034, 7.468, 19.086], [5.382, 3.771, 24.331], [7.97, 2.022, 23.223], [0.844, 3.258, 17.945], [2.994, 5.496, 21.085], [1.605, 3.773, 22.94], [5.704, 7.66, 18.642], [5.489, 2.174, 20.634], [9.382, 7.271, 22.734], [6.854, 0.271, 22.936], [0.041, 5.527, 20.049], [0.467, 4.723, 15.253], [7.01, 1.839, 19.409], [0.13, 3.772, 24.329], [6.934, 9.017, 19.462], [2.718, 5.524, 23.224], [1.274, 5.525, 24.748], [9.386, 0.276, 22.739], [3.116, 0.321, 19.026], [4.132, 7.27, 22.74], [6.527, 2.019, 24.75], [4.361, 0.282, 20.649], [6.521, 2.4, 17.485], [7.5, 5.007, 15.904], [9.664, 0.258, 20.632], [5.376, 5.381, 20.179], [9.384, 2.406, 16.235], [5.783, 0.191, 19.048], [0.535, 0.255, 19.132], [0.13, 7.272, 24.321], [8.236, 9.053, 21.105], [1.601, 7.273, 22.929], [4.085, 9.02, 24.696], [7.968, 9.021, 23.216], [8.064, 3.523, 17.002], [1.676, 1.067, 16.817], [6.852, 7.272, 22.928], [1.276, 9.019, 24.746], [9.436, 7.154, 20.587], [9.334, 9.023, 24.691], [4.083, 5.525, 24.701], [8.669, 0.059, 14.851], [7.647, 8.146, 15.406], [0.26, 8.727, 20.528], [3.349, 3.318, 18.906], [2.953, 9.213, 21.086], [6.878, 6.408, 17.348], [1.774, 8.965, 17.252], [8.318, 3.539, 19.009], [9.755, 7.735, 17.068], [4.057, 7.828, 16.776], [1.584, 3.768, 9.798], [2.551, 6.116, 16.32], [4.085, 4.329, 13.861], [8.833, 6.243, 14.277], [3.052, 7.216, 11.836], [0.522, 1.759, 11.615], [0.215, 2.259, 20.593], [4.221, 1.746, 16.984], [7.842, 6.346, 11.771], [1.15, 4.241, 12.484], [1.914, 5.349, 18.492], [9.347, 0.254, 17.122]]}, "structure_after_r2SCAN": {"cell_angstrom": [10.5, 10.5, 30.0], "elements": "O O Si O O O O Si Si O O Si O O O Si O O Si Si Si O O Si O O O Si O O Si Si O O O O O Si Si O O O Si Si O O Si O O Si O O O O O O O O O Si O Si Si O O O O Si Si O O Si Hf O O O Hf Hf O O O Hf O Hf O Hf Hf O O Hf Hf O O O O Hf O O O O Hf Hf O Hf Hf O O O O O O O O O Hf Hf Hf Hf O O O O O Hf O O Hf O O O O Hf O O O Hf Hf O O O Hf O O O O O O O Ag O O Ag Sr Ag O Sr Sr Sr Ag O Sr O Ag Sr Ag", "tags": "100010111010110001101101111100110011101101010001000101011110010100001000112212121111212222222122211212122112112211121222122111111112122211221221111111111111111111111", "positions_angstrom": [[3.478, 9.994, 15.586], [0.514, 7.755, 8.045], [7.578, 5.099, 6.083], [5.448, 2.96, 7.438], [4.101, 0.695, 13.389], [6.96, 9.418, 5.866], [9.423, 8.216, 11.1], [10.158, 0.239, 14.04], [2.568, 0.61, 9.458], [1.35, 4.02, 5.499], [0.834, 9.835, 14.75], [0.034, 3.964, 6.483], [1.28, 1.547, 9.569], [5.973, 10.005, 14.785], [3.249, 5.728, 5.729], [6.077, 6.374, 8.337], [7.47, 6.648, 5.51], [9.651, 6.146, 9.584], [3.854, 1.4, 11.949], [3.808, 7.034, 6.493], [6.071, 2.88, 10.545], [7.358, 2.263, 9.754], [5.039, 7.69, 5.665], [8.67, 9.482, 11.716], [10.329, 5.952, 12.204], [7.947, 10.332, 10.554], [5.379, 1.704, 11.407], [6.381, 5.677, 11.402], [6.71, 7.757, 7.77], [0.316, 5.029, 7.675], [7.875, 0.796, 9.261], [4.429, 9.836, 14.188], [4.504, 6.445, 7.867], [2.979, 3.756, 7.57], [0.259, 1.729, 13.989], [3.144, 0.264, 10.972], [3.065, 2.776, 12.158], [4.164, 3.02, 8.394], [9.366, 6.579, 11.11], [2.29, 5.868, 13.658], [4.05, 3.232, 5.246], [1.827, 5.996, 9.632], [5.555, 2.891, 5.831], [1.85, 9.995, 16.014], [9.461, 0.794, 8.677], [3.743, 1.508, 8.803], [9.966, 0.881, 7.148], [7.568, 9.106, 12.842], [0.534, 10.145, 6.835], [2.902, 4.169, 5.979], [2.411, 9.718, 8.575], [6.079, 6.27, 9.917], [6.595, 4.036, 5.319], [6.675, 4.061, 11.454], [0.008, 2.388, 6.871], [9.863, 10.322, 12.479], [5.168, 5.962, 12.373], [0.322, 7.129, 15.183], [4.082, 8.446, 13.576], [0.559, 6.25, 8.686], [9.084, 4.483, 5.918], [7.446, 9.321, 14.468], [1.488, 8.949, 7.489], [4.855, 3.647, 9.721], [8.576, 0.774, 6.338], [6.12, 1.372, 5.656], [6.996, 5.216, 7.619], [7.029, 0.372, 6.592], [1.439, 5.959, 15.051], [2.605, 8.134, 6.603], [6.599, 0.377, 8.217], [6.583, 7.89, 6.146], [1.681, 1.797, 19.098], [5.48, 8.727, 20.751], [6.525, 5.328, 24.6], [1.606, 0.08, 22.794], [4.22, 3.671, 20.5], [2.717, 8.827, 23.076], [2.88, 2.998, 15.486], [9.383, 3.579, 22.596], [8.236, 5.336, 21.009], [0.949, 2.753, 15.784], [8.231, 1.737, 20.942], [9.45, 3.731, 20.475], [4.083, 1.83, 24.565], [1.861, 8.964, 19.221], [0.13, 0.077, 24.182], [4.136, 0.081, 22.6], [9.331, 1.83, 24.556], [2.72, 1.83, 23.085], [7.967, 5.328, 23.073], [9.33, 5.333, 24.552], [6.526, 8.823, 24.601], [2.914, 1.758, 20.947], [1.274, 1.828, 24.609], [5.381, 0.075, 24.186], [4.133, 3.577, 22.601], [8.506, 7.511, 18.746], [8.29, 0.028, 18.977], [6.852, 3.576, 22.794], [4.408, 6.921, 20.368], [5.38, 7.075, 24.179], [3.032, 7.298, 18.935], [5.381, 3.576, 24.186], [7.969, 1.827, 23.078], [0.818, 3.113, 17.843], [2.988, 5.313, 20.932], [1.603, 3.578, 22.795], [5.689, 7.474, 18.498], [5.483, 1.996, 20.47], [9.38, 7.077, 22.589], [6.853, 0.077, 22.791], [0.027, 5.337, 19.911], [0.459, 4.603, 15.149], [7.012, 1.646, 19.259], [0.128, 3.578, 24.184], [6.911, 8.825, 19.332], [2.717, 5.33, 23.079], [1.272, 5.331, 24.603], [9.384, 0.082, 22.594], [3.111, 0.141, 18.883], [4.131, 7.076, 22.595], [6.526, 1.824, 24.605], [4.349, 0.102, 20.503], [6.514, 2.185, 17.326], [7.408, 4.793, 15.728], [9.643, 0.066, 20.498], [5.37, 5.206, 20.038], [9.371, 2.25, 16.136], [5.774, -0.001, 18.926], [0.528, 0.075, 19.025], [0.128, 7.078, 24.176], [8.227, 8.856, 20.964], [1.6, 7.078, 22.784], [4.083, 8.826, 24.551], [7.967, 8.827, 23.071], [8.023, 3.345, 16.866], [1.622, 0.927, 16.712], [6.851, 7.077, 22.784], [1.275, 8.825, 24.601], [9.426, 6.96, 20.444], [9.332, 8.829, 24.546], [4.081, 5.331, 24.556], [8.706, -0.1, 14.771], [7.659, 7.992, 15.298], [0.252, 8.521, 20.372], [3.336, 3.144, 18.78], [2.943, 9.024, 20.939], [6.835, 6.197, 17.201], [1.767, 8.819, 17.11], [8.286, 3.351, 18.869], [9.727, 7.558, 16.964], [4.054, 7.693, 16.632], [1.585, 3.754, 9.776], [2.569, 5.958, 16.216], [4.096, 4.276, 13.881], [8.836, 6.074, 14.211], [3.078, 7.163, 11.801], [0.535, 1.734, 11.608], [0.201, 2.083, 20.462], [4.204, 1.613, 16.895], [7.856, 6.284, 11.751], [1.167, 4.221, 12.41], [1.924, 5.178, 18.386], [9.42, 0.07, 17.009]]}, "run_times": ["melt and quench of 2 cells with the learned potential PET-MAD, 64 runs (165 atoms): 2,866 to 7,043 s each on 4 vCPUs (AMD EPYC, Intel Xeon).", "r²SCAN relaxation, 124 runs (165 atoms): 115 to 1,288 s each on 16 vCPUs (AMD EPYC, Intel Xeon).", "HSE06 single point, 4 runs (165 atoms): 513 to 999 s each on 16 vCPUs (AMD EPYC, Intel Xeon)."]}